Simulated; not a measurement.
{"formula": "Zr2NbIn", "space_group": "P4/mmm", "property": "orbital make-up of the electronic states", "method": {"name": "r²SCAN, with Löwdin's projections of the states", "program": "our DFT code", "known_error": "In our tests on 61 crystals, our DFT code and VASP agreed within 0.05 eV on a centre and 1 point on a share nine times in ten, but another choice of orbitals often changes a share by 10 to 60% of itself, and typically moves a centre by 0.1 eV, or by 0.3 for an early metal's d and 0.7 for a metal's p."}, "notes": ["Our DFT code projects the states on free atoms' orbitals, made orthogonal by Löwdin's method, and our own script averages over energy, so counts and shares are approximate.", "A shell's centre is the mean energy of the middle 80% of its filled states, over all its element's atoms, and its marks are the means around their 10% and 90% points. Its count includes its share of the bonds, so a formally empty shell has one too.", "Energies are from the Fermi level, and states are counted down to −17 eV. A shell may have gaps between its marks, so its centre is a mean and needn't be a level. Weight in a distant band can pull a mark far out, and the centre too.", "Densities of states are of both spins, and are converged to about 5%, except beside narrow peaks and in dips. Those at the Fermi level are averaged over about 0.1 eV, so beside a steep edge they take in its tail.", "The rest of the states lies in shells that aren't named, such as most elements' outer s, or in no orbital, as between the atoms. Most metals' empty p shells aren't projected on, so their neighbours' counts and shares take in part of that weight.", "These states are calculated without spin–orbit coupling, which would split In 5p.", "The remaining notes are on the crystal's structure and ground state.", "r²SCAN can give a metal moments that are too large, or that the real one lacks, and can choose the wrong order."], "values": {"filled_shells": {"Zr 4d": {"electrons_per_atom": 3.1, "centre_eV": -1.55, "lower_mark_eV": -3.9, "upper_mark_eV": -0.3}, "Nb 4d": {"electrons_per_atom": 4.3, "centre_eV": -1.36, "lower_mark_eV": -3.1, "upper_mark_eV": -0.3}, "In 5s": {"electrons_per_atom": 1.1, "centre_eV": -6.31, "lower_mark_eV": -7.2, "upper_mark_eV": -4.5}, "In 5p": {"electrons_per_atom": 2.4, "centre_eV": -2.34, "lower_mark_eV": -4.0, "upper_mark_eV": -0.8}}, "states_at_the_fermi_level_per_eV_per_atom": 0.75, "mean_states_per_eV_per_atom_in_ranges_from_the_fermi_level": {"−1.5 to 0 eV": 1.14, "−0.3 to 0 eV": 0.96, "0 to 0.3 eV": 1.0, "0 to 1.5 eV": 0.71}, "shares_at_the_fermi_level_percent": {"Zr 4d": 49, "Nb 4d": 32, "In 5p": 9, "the rest": 8}, "states_at_the_fermi_level_per_eV_per_atom_of_its_element": {"Zr 4d": 0.74, "Nb 4d": 0.98, "In 5s": 0.014, "In 5p": 0.29}}, "structure": {"cell": {"a": 4.576, "c": 4.029}, "sites": [["Zr", "2e", 0, 0.5, 0.5], ["Nb", "1a", 0, 0, 0], ["In", "1c", 0.5, 0.5, 0]], "relaxed_in": "r²SCAN", "starting_structure": "a calculated one from the Alexandria database"}, "ground_state": {"method": "r²SCAN", "program": "our DFT code", "energy_above_hull_meV_per_atom": 70, "magnetic_order": "antiferromagnetic"}, "notes_on_the_results": {"notes": ["Within 1.5 eV of the Fermi level the density of states, per eV and atom and averaged over about 0.1 eV, is highest (1.42) at −1.30 eV. It stays above half of that from −2.23 to +0.42 eV, which reaches beyond those 1.5 eV. Within 1.5 eV of the Fermi level it is lowest (0.37) at +1.35 eV."]}, "run_times": {"this_property": ["Our DFT code, r²SCAN single point with density of states (8 atoms, 288 k-points, 1,694-point k-mesh for the density of states, spin-polarised): 35 s on 16 vCPUs (AMD EPYC)."]}}